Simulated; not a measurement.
{"formula": "RbTlMnSe2", "space_group": "C2/m", "property": "refractive index and optical absorption", "method": {"name": "r²SCAN+rVV10 by independent particles, moved to HSE06's gap, without excitons, local fields, phonons or spin–orbit coupling", "program": "dft", "known_error": "We have no test on magnets, and in our tests on 54 other crystals with direct gaps over 1.2 eV, it missed the refractive index measured below the gap by 3% on average."}, "notes": ["In a magnet one shift for all transitions is crude, and those within an ion's own shell, which colour many such crystals, are missing. Its magnetic order, with its orbitals, has less symmetry than the given structure, and so adds to any difference between polarisations. Domains, or warmth, would average that part out. If p, d or f levels of Tl form a band edge, spin–orbit coupling mixes them, which can brighten a weak or forbidden transition, though not one that parity forbids, and can shrink the spread between polarisations.", "Spin–orbit coupling, which is left out, narrows the band gap by an estimated 0.07 eV, and may move the onsets by as much.", "The onsets share the error of HSE06's gap. In our tests on 44 magnetic insulators of 3d metals, HSE06 missed the measured gap, mostly an edge of absorption, by 0.7 eV on average, and was usually too wide.", "The remaining notes are on the crystal's structure and ground state.", "Without a U, the gap in r²SCAN+rVV10 of a compound with moments on an open d shell can be several times too narrow.", "r²SCAN+rVV10 can choose the wrong magnetic order, or give one to a crystal that really has none."], "values": {"refractive_index_at_long_wavelengths": 2.34, "electronic_permittivity": 5.45, "refractive_index_at_589_nm": 2.53, "refractive_index_at_589_nm_by_polarisation": {"perpendicular to the bc plane": 2.43, "along b": 2.52, "along c": 2.63}, "birefringence_at_long_wavelengths": 0.121, "birefringence_at_589_nm": 0.203, "abbe_number": null, "onset_of_direct_absorption_at_1_per_μm_eV": 2.61, "onset_above_band_gap_eV": 0.39, "onset_of_direct_absorption_at_10_per_μm_eV": 3.38, "direct_absorption_at_589_nm_per_μm": 0, "efficiency_of_an_ideal_solar_cell_0.5_μm_thick_by_direct_absorption_percent": 9.0}, "structure": {"cell": {"a": 17.294, "b": 4.238, "c": 9.811, "beta": 119.67}, "sites": [["Rb", "4i", 0.2277, 0, 0.2468], ["Tl", "4i", 0.4323, 0, 0.1069], ["Mn", "4i", 0.0621, 0, 0.4339], ["Se", "4i", 0.1076, 0, 0.7214], ["Se", "4i", 0.3845, 0, 0.6363]], "relaxed_in": "r²SCAN+rVV10", "starting_structure": "a calculated one from the Alexandria database"}, "ground_state": {"method": "r²SCAN+rVV10", "program": "dft", "energy_above_hull_meV_per_atom": 40, "magnetic_order": "antiferromagnetic"}, "notes_on_the_results": {"notes": ["Every transition is moved up by 0.69 eV, which makes the least direct gap 2.51 eV, as in HSE06. The band gap in HSE06 is 2.22 eV, and without phonons nothing is absorbed between the two.", "The transition across r²SCAN+rVV10's least direct gap is weak: its Kane energy 2|p|²/m is 0.16 eV, as a mean over polarisations. The first transition at that point whose mean Kane energy is 1 eV or more lies 1.46 eV higher.", "Some polarisation reaches 1 per μm at 2.55 eV, and at 3.04 eV all of them do, a spread of 0.49 eV. The first polarisation lies at 8° from b and the last nearly perpendicular to the bc plane, 89° apart.", "Up to 10 eV, the mean ε₂, smoothed by 0.1 eV, has peaks of 7.4 at 4.2 eV and 8.1 at 5.1 eV.", "The mean index rises by 0.2306 from 656 to 486 nm, for an Abbe number of 6.6, which doesn't count, since the crystal absorbs at or near those wavelengths.", "Sunlight (AM1.5G) offers 10.3 mA/cm² above the band gap of 2.22 eV, of which a film 500 nm thick on a mirror, with no reflection at its front, absorbs 5.1 by direct transitions. With only the radiative loss of a perfect absorber with that gap, a film's efficiency would be 9.0%."]}, "run_times": {"this_property": ["HSE06 single point with band energies (20 atoms, 18 k-points, bands at 6 k-points, spin-polarised): 97 s on 32 vCPUs (Intel Xeon).", "r²SCAN+rVV10 single point with independent-particle optics (20 atoms, 80 k-points, 267 bands, k·p interpolation between the k-points, spin-polarised): 3.8 min on 16 vCPUs (Intel Xeon).", "r²SCAN+rVV10 single point with independent-particle optics (20 atoms, 80 k-points, 1 k-point for the optics, 59 empty bands, spin-polarised): 1.9 min on 16 vCPUs (Intel Xeon).", "Together these used 2.4 vCPU-hours."]}}